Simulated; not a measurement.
{"formula": "Tl3NbBr2F6", "space_group": "P-3m1", "property": "spin–orbit splittings at the band edges", "method": {"name": "r²SCAN with spin–orbit coupling", "program": "dft", "known_error": "In our tests on 11 semiconductors with no atom heavier than tellurium, r²SCAN's split-off energies were typically 5% under the measured ones (in Carrier and Wei, arXiv:cond-mat/0403409), while its gaps are usually too narrow, and its spin splittings have had only one test against measurement (Sakano et al., arXiv:1205.3005)."}, "notes": ["The bands, and so the gap, were made self-consistent with spin–orbit coupling, with no atom moved.", "The crystal has an inversion, which with time reversal keeps every level twofold, so no band's spins are split.", "The remaining notes are on the crystal's structure and ground state.", "The gap of a halide in r²SCAN is typically 25 to 35% too narrow, by our tests.", "With spin–orbit coupling a gap in r²SCAN is usually too narrow, so it needn't be nearer the real one than the gap without."], "values": {"r²SCAN_gap_without_the_coupling_eV": 2.27, "r²SCAN_gap_with_the_coupling_eV": 2.05, "valence_top_at": "A", "conduction_bottom_at": "Γ", "valence_spin_splitting_meV": 0, "valence_spin_splitting_coefficient_α_eV_Å": 0, "conduction_spin_splitting_meV": 0, "conduction_spin_splitting_coefficient_α_eV_Å": 0}, "structure": {"cell": {"a": 8.237, "c": 4.637}, "sites": [["Tl", "3e", 0.5, 0, 0], ["Nb", "1b", 0, 0, 0.5], ["Br", "2d", "1/3", "2/3", 0.4886], ["F", "6i", 0.1096, 0.8904, 0.736]], "relaxed_in": "r²SCAN", "starting_structure": "a calculated one from the Alexandria database"}, "ground_state": {"method": "r²SCAN", "program": "dft", "energy_above_hull_meV_per_atom": 21, "magnetic_order": "none"}, "notes_on_the_results": {"notes": ["Without the coupling, neither edge is a threefold level that lies clear of the other bands, so no split-off energy is given.", "The remaining notes are on the crystal's structure and ground state.", "The crystal's relaxation began in space group C2/m with 12 atoms in the primitive cell, and ended within 0.03 Å of the higher symmetry of space group P-3m1."]}, "run_times": {"this_property": ["r²SCAN+SOC single point with band energies (12 atoms, 36 k-points, with a search for the band edges over many further k-points): 33 s on 16 vCPUs (Intel Xeon)."]}}